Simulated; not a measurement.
{"formula": "Fr3YbF6", "space_group": "R-3m", "property": "effective masses", "method": {"name": "r²SCAN without spin–orbit coupling or phonons, as the bare bands' conductivity masses, averaged over each edge's carriers at 300 K", "program": "The DFT code and BoltzTraP2 26.3.1"}, "notes": ["A carrier's mass is the harmonic mean over directions.", "The distance to the next band is the least at one k-point, among the states within 0.1 eV of the edge.", "A density-of-states mass is that of one band with both spins which would hold as many carriers.", "Spin–orbit coupling on its heavy atoms can change the masses markedly.", "The moments are held in their order, which a real crystal may have lost at 300 K. Another order, even of nearly the same energy, can halve or double a heavy mass.", "Values are capped at 50 mₑ. A heavier mass is only rough, and the interpolation's noise can make it far too light.", "Coordinates of k are in the reciprocal axes of the conventional cell.", "The remaining notes are on the crystal's structure and ground state.", "Nearly all the compounds of Fr from which the hull is built are copies of like elements' compounds, so a missing competing phase is likelier than usual.", "r²SCAN binds trivalent Yb too weakly, by about 0.6 eV for each Yb atom beyond its usual error, and divalent YbCl₂ by 0.4, in our tests against measurement. It also puts Yb's filled 4f levels too high, which narrows the gap of a compound of divalent Yb or closes it.", "Beside the open 4f shell of trivalent Ce, Eu or Yb, the gap in r²SCAN usually opens at the 4f levels, and was 4 to 8 times too narrow in our tests on five oxides.", "With spin–orbit coupling a gap in r²SCAN is usually too narrow, so it needn't be nearer the real one than the gap without.", "r²SCAN can choose the wrong magnetic order, or give one to a crystal that really has none."], "caution": "Some of these results are doubtful; see the notes after them.", "values": {"electron_mass_mₑ": "over 50", "electron_masses_by_direction_mₑ": {"in the ab plane": "over 50", "along c": "over 50"}, "electron_density_of_states_mass_mₑ": 21, "effective_density_of_conduction_states_at_300_K_per_cm3": 2.5e+21, "conduction_bottom_at": "zone-boundary point k = (0, 0, 1.5)", "distance_to_the_next_conduction_band_of_its_spin_eV": 2.86, "distance_to_the_conduction_bottom_of_the_other_spin_eV": 2.88, "hole_mass_mₑ": "over 50", "hole_masses_by_direction_mₑ": {"in the ab plane": "over 50", "along c": "over 50"}, "hole_density_of_states_mass_mₑ": 34, "effective_density_of_valence_states_at_300_K_per_cm3": 4.9e+21, "valence_top_at": "zone-boundary point k = (0, 0.5, 1)", "distance_to_the_next_valence_band_of_its_spin_eV": 0.0, "distance_to_the_valence_top_of_the_other_spin_eV": 0.96}, "structure": {"cell": {"a": 6.72, "c": 19.886}, "sites": [["Fr", "3a", 0, 0, 0], ["Fr", "6c", 0, 0, 0.2233], ["Yb", "3b", 0, 0, 0.5], ["F", "18h", 0.1539, 0.8461, 0.5593]], "relaxed_in": "r²SCAN", "starting_structure": "a guess, made by putting other elements into another crystal's structure, with its cell estimated from like compounds, by learned potentials and a fit to DFT's volumes"}, "ground_state": {"method": "r²SCAN", "program": "dft", "energy_above_hull_meV_per_atom": 0, "magnetic_order": "ferromagnetic", "kind_of_order_is_decided_in_this_method": false}, "notes_on_the_results": {"notes": ["Electrons, whose edge lies at the zone-boundary point k = (0, 0, 1.5): 410 mₑ in the ab plane and 270 along c, with a harmonic mean of 350. Their density-of-states mass, that of one band with both spins which would hold as many carriers as all their valleys do, is 21.5 mₑ. At the edge's own wavevector, the next band of its spin lies 3.91 eV higher. Among the states within 0.1 eV of the edge, that vertical distance falls to about 2.86 eV. The other spin's edge lies about 2.88 eV higher.", "Holes, whose edge lies at the zone-boundary point k = (0, 0.5, 1): 340 mₑ in the ab plane and 220 along c, with a harmonic mean of 290. Their density-of-states mass, that of one band with both spins which would hold as many carriers as all their valleys do, is 33.7 mₑ. Two bands of one spin meet at the edge, to within 5 meV. The other spin's edge lies about 0.96 eV lower.", "The gap of these bands, 1.22 eV, is well under HSE06's, 6.61, so their edges may be other states than the real ones, or have other shapes.", "The remaining notes are on the crystal's structure and ground state.", "The crystal's relaxation moved far from the starting structure.", "The crystal's relaxation began in space group Fm-3m with 10 atoms in the primitive cell, and didn't keep that symmetry.", "The magnetic order is undecided, since the lowest states are too close to rank with confidence."], "on_the_method": {"known_error": "We have no test on magnets or on bands as narrow as its electrons' and holes', whose masses depend strongly on the functional, and whose real carriers often hop as small polarons."}}, "run_times": {"this_property": ["r²SCAN single point with band energies, 4 runs (10 atoms, 200 k-points, spin-polarised): from 19 s (bands at 32 k-points) to 55 s (bands at 320 k-points) on 16 vCPUs, summing to 2.8 min.", "BoltzTraP2, band interpolation and Boltzmann transport (10 atoms, 4 bands, 32 irreducible k-points): 5 s on 4 vCPUs (AMD EPYC).", "Together these used 45 vCPU-minutes."]}}